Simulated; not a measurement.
{"formula": "NaEuBO3", "space_group": "C2/m", "property": "Bader charges", "method": {"name": "r²SCAN, with Bader's analysis of the density", "program": "our DFT code", "known_error": "In our tests on over 100 crystals, our DFT code's and VASP's mean charges of an element differed by 0.01 e in the median, and by about 0.3 e at most, in perchlorates, where our DFT code's match a calculation with all the electrons."}, "notes": ["A Bader charge is not an oxidation state: in a salt it's usually smaller, and in an alloy it also counts how the atoms share the space.", "Our own script averages the atoms' charges, and gives any maximum of the density on a bond between two like atoms of a non-metal or metalloid to those atoms.", "The remaining notes are on the crystal's structure and ground state.", "r²SCAN can make the volume of a compound of divalent Eu 5% too small.", "r²SCAN puts europium's filled 4f states too high, so the real gap may be much wider than r²SCAN's.", "r²SCAN can choose the wrong magnetic order, or give one to a crystal that really has none."], "caution": "The crystal's structure or ground state is in some doubt; see the notes after the results.", "values": {"mean_charges_e": {"Na": 0.87, "Eu": 1.59, "B": 2.37, "O": -1.61}, "mean_basin_volumes_Å3": {"Na": 7.4, "Eu": 18.1, "B": 1.7, "O": 15.1}}, "structure": {"cell": {"a": 9.151, "b": 5.399, "c": 6.003, "beta": 102.47}, "sites": [["Na", "2a", 0, 0, 0], ["Na", "2c", 0, 0, 0.5], ["Eu", "4i", 0.3311, 0, 0.2661], ["B", "4i", 0.3348, 0, 0.7502], ["O", "4i", 0.2096, 0, 0.8438], ["O", "8j", 0.1027, 0.2811, 0.3028]], "relaxed_in": "r²SCAN", "starting_structure": "a calculated one from the Open Quantum Materials Database"}, "ground_state": {"method": "r²SCAN", "program": "our DFT code", "energy_above_hull_meV_per_atom": 0, "magnetic_order": "ferromagnetic", "kind_of_order_is_decided_in_this_method": false}, "notes_on_the_results": {"notes": ["The remaining notes are on the crystal's structure and ground state.", "Going by its formulas, the lowest mixture of competing phases holds more trivalent Eu than the crystal does. r²SCAN binds that ion too weakly, and so puts the crystal too low against that mixture.", "The magnetic order is undecided, since the lowest states are too close to rank with confidence.", "The gap depends on the order: in r²SCAN and on the same k-points, another state, with opposed spins and no net moment, has a gap that is 0.17 eV wider."]}, "run_times": {"this_property": ["Our DFT code, r²SCAN single point with Bader charges (12 atoms, 360 k-points, spin-polarised): 18 s on 16 vCPUs (AMD EPYC)."]}}